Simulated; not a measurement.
{"formula": "RhPt2Zn3", "space_group": "P4/mmm", "property": "relaxed structure and formation energy", "method": {"name": "r²SCAN", "program": "our DFT code", "known_error": "On alloys and other crystals with few anions or none in our tests, it missed measured formation enthalpies by 0.05 eV per atom and volumes by 1.5% on average. Its competing phases and elements may have used any of our builds. Put on one zero, their energies agreed within 0.13 meV per atom in nine of ten, but about one magnetic run in fifty ended in another state."}, "notes": ["A learned potential took the relaxation's first steps, and DFT finished it. No distortion of lower symmetry was looked for, except any that an order of spins or orbitals brings, so the crystal may be unstable against one.", "The values with spin–orbit coupling rest on a further run, with no atom moved. All the others leave it out. In our tests on six compounds, our DFT code and VASP differed by 0.01 eV per atom on average in the coupling's effect on the formation energy.", "The hull is built from a list of measured and predicted phases of these elements, in the same method. Most of those were relaxed by a learned potential and then loosely by DFT, which in a few left the potential's cell as it was.", "In our tests the cohesive energies of 22 transition metals missed by 0.4 eV per atom on average, and a compound carries its elements' errors in proportion.", "The states at the Fermi level are averaged over about 0.1 eV.", "A label such as Zn1 counts that element's sites, in the structure's order.", "The formation energy is relative to fcc Rh, fcc Pt and hcp Zn.", "Our list of phases has no other structure of this formula, so none was compared."], "values": {"formation_energy_eV_per_atom": -0.576, "energy_above_hull_meV_per_atom": 22, "cohesive_energy_eV_per_atom": 4.11, "band_gap_eV": 0.0, "states_at_fermi_level_per_eV_per_atom": 0.2, "unenhanced_sommerfeld_coefficient_mJ_per_K2_per_mol_of_atoms": 0.48, "density_g_per_cm3": 13.83, "volume_Å3_per_atom": 13.79, "magnetic_order": "none", "formation_energy_with_spin_orbit_eV_per_atom": -0.553, "band_gap_with_spin_orbit_eV": 0.0, "states_at_fermi_level_with_spin_orbit_per_eV_per_atom": 0.2, "dimensions_of_bonding": 3, "is_polar": false, "nearest_neighbours_Å": {"Rh–Zn": 2.57, "Pt–Zn": 2.63}, "neighbours": {"Rh": "8 Zn at 2.57 Å, 2 Pt at 2.98 Å and 4 Rh at 3.03 Å", "Pt": "8 Zn (4 at 2.63 and 4 at 2.65 Å), 1 Rh at 2.98 Å and 5 Pt (4 at 3.03 and 1 at 3.04 Å)", "Zn1": "8 Pt at 2.63 Å and 6 Zn (4 at 3.03 and 2 at 3.07 Å)", "Zn2": "4 Rh at 2.57 Å, 4 Pt at 2.65 Å and 6 Zn (1 at 2.85, 4 at 3.03 and 1 at 3.07 Å)"}, "lowest_mixture_of_other_formulas": [{"formula": "RhPtZn2", "space_group": "Fm-3m", "share_of_atoms": 0.667, "formation_energy_eV_per_atom": -0.58, "structure_is_from": "the Materials Project"}, {"formula": "PtZn", "space_group": "P4/mmm", "share_of_atoms": 0.333, "formation_energy_eV_per_atom": -0.632, "structure_is_from": "the Materials Project"}], "energy_above_that_mixture_meV_per_atom": 22}, "structure": {"cell": {"a": 3.033, "c": 8.997}, "sites": [["Rh", "1a", 0, 0, 0], ["Pt", "2g", 0, 0, 0.3313], ["Zn", "1d", 0.5, 0.5, 0.5], ["Zn", "2h", 0.5, 0.5, 0.1584]], "relaxed_in": "r²SCAN", "before_relaxation": {"source": "a calculated one from the Alexandria database", "space_group": "P4/mmm", "cell": {"a": 3.062, "c": 9.14}, "sites": [["Rh", "1a", 0, 0, 0], ["Pt", "2g", 0, 0, 0.3315], ["Zn", "1d", 0.5, 0.5, 0.5], ["Zn", "2h", 0.5, 0.5, 0.159]]}}, "notes_on_the_results": {"notes": ["No lower state came from starting with parallel or opposed spins."]}, "run_times": {"relaxation_and_ground_state": ["The learned potential PET-MAD, first guess at the structure, which DFT may not use (6 atoms): 17 s on 4 vCPUs (AMD EPYC).", "Our DFT code, r²SCAN single point, 12 runs: from 6 s (6 atoms, 384 k-points, light settings) to 18 s (12 atoms, 200 k-points, spin-polarised, light settings) on 4 vCPUs (AMD EPYC), summing to 1.9 min.", "Our DFT code, r²SCAN relaxation (6 atoms, 432 k-points, 4 steps): 9 s on 4 vCPUs (AMD EPYC).", "Our DFT code, r²SCAN relaxation (6 atoms, 1,024 k-points, 5 steps): 10 s on 16 vCPUs (AMD EPYC).", "Our DFT code, r²SCAN single point with band energies (6 atoms, 486 k-points, bands at 247 k-points): 14 s on 4 vCPUs (AMD EPYC).", "Our DFT code, r²SCAN single point with density of states (6 atoms, 288 k-points, 2,304-point k-mesh for the density of states): 15 s on 4 vCPUs (AMD EPYC).", "Our DFT code, r²SCAN+SOC single point with density of states (6 atoms, 288 k-points, 2,304-point k-mesh for the density of states): 16 s on 16 vCPUs (AMD EPYC).", "Together these used 18 vCPU-minutes."]}}